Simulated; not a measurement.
{"formula": "TiCu5Zn6", "space_group": "Immm", "property": "Bader charges", "method": {"name": "r²SCAN, with Bader's analysis of the density", "program": "our DFT code", "known_error": "In our tests on over 100 crystals, our DFT code's and VASP's mean charges of an element differed by 0.01 e in the median, and by about 0.3 e at most, in perchlorates, where our DFT code's match a calculation with all the electrons."}, "notes": ["Sites are numbered by element in the order of the structure's list, and are given only where an element's atoms differ by 0.05 e or more.", "A Bader charge is not an oxidation state: in a salt it's usually smaller, and in an alloy it also counts how the atoms share the space.", "Our own script averages the atoms' charges, and gives any maximum of the density on a bond between two like atoms of a non-metal or metalloid to those atoms.", "Electrons between the atoms, as in an electride, count as an atom's unless the density has a maximum there."], "caution": "The crystal's structure or ground state is in some doubt; see the notes after the results.", "structure": {"cell": {"a": 3.953, "b": 7.047, "c": 11.195}, "sites": [["Ti", "2a", 0, 0, 0], ["Cu", "2d", 0.5, 0, 0.5], ["Cu", "4i", 0, 0, 0.3125], ["Cu", "4j", 0.5, 0, 0.158], ["Zn", "4h", 0, 0.2238, 0.5], ["Zn", "8l", 0, 0.271, 0.1679]], "relaxed_in": "r²SCAN", "starting_structure": "a calculated one from the Alexandria database"}, "values": {"mean_charges_e": {"Ti": 1.25, "Cu": -0.26, "Zn": 0.01}, "charges_of_unlike_sites_e": {"Cu1": -0.22, "Cu2": -0.16, "Cu3": -0.38, "Zn1": -0.04, "Zn2": 0.03}, "mean_basin_volumes_Å3": {"Ti": 10.8, "Cu": 13.2, "Zn": 13.2}}, "ground_state": {"method": "r²SCAN", "program": "our DFT code", "energy_above_hull_meV_per_atom": 54, "magnetic_order": "antiferromagnetic"}, "notes_on_the_results": {"notes": ["The remaining notes are on the crystal's structure and ground state.", "Only some starts reach its moments, and DFT often gives such a metal moments that the real one lacks, so this one's may not be real."]}, "run_times": {"this_property": ["Our DFT code, r²SCAN single point with Bader charges (24 atoms, 270 k-points, spin-polarised): 1.7 min on 16 vCPUs (Intel Xeon)."]}}